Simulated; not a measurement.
{"material": "amorphous SiO₂/largely crystalline HfO₂ with an oxide layer of 75% P and 25% Sr", "family": "dipole layers between amorphous silica and largely crystalline hafnia", "design": {"dopant": "Sr", "codopant": "P", "share": 75}, "added_cations_1e14_per_cm2": {"P": 5.44, "Sr": 1.81}, "method": "Learned potentials made this structure. NEP89 quenched the two films, and PET-MAD relaxed them, and then, with every mass set to 25 u, melted the middle of the stack at 5000 K, held it at 3200 K for 4.5 ps, cooled it to 1400 K in 9 ps and then to 100 K, and relaxed it. r²SCAN at 500 eV (PAW, Γ point, dipole correction) then relaxed it for up to 12 steps, towards 0.12 eV/Å. Atoms tagged 0 stayed where the potentials put them, and those tagged 2 moved as one body. The undoped stacks' and crystalline oxides' values were calculated beforehand in the DFT code, with the same PAW files. A threshold shift is the vacuum step of a blank, which is the same stack with a layer of HfO₂, less this stack's. In trials with P alone, no chain of bonds joined the silica to the hafnia in 3 of 16 cells. The shift of such a cell is that of two separate faces with the oxide between them, and not of a bonded gate stack.", "check_against_measurements": "This method missed its check: for six elements, differences between mean shifts were 0.32 V off, where 0.25 was allowed and predicting no change gives 0.44. That supports a large change's direction, and not its size. The other quantities are unchecked. No measured shift was compared for P. Measured with Sr alone, in other stacks: the most negative of five caps of unknown dose (Kirsch et al., Applied Physics Letters, 2008), whose shifts were 0.25 to 0.6 V in size (Sivasubramani et al., VLSI Symposium 2007).", "limits": "There is no silicon channel, gate metal or fixed charge, and the layer was put at the interface by hand. The potentials have no explicit long-range electrostatics. PET-MAD's energies favour large dipoles more than r²SCAN's do, so it probably exaggerates differences between layers. The slab's free faces can set its gap. The melt's height is fixed by an assumed volume for each oxide, which the added thickness mostly repeats.", "note": "This is one small glass. Its step scatters from glass to glass by 0.6 to 1.2 V, depending on the layer, so only the mean of many is a prediction. A state's shares are as the DFT code divides it among the atoms, and another division would give other shares.", "zero_of_the_shifts": "The blank only adds HfO₂ to HfO₂, which should shift nothing, yet its vacuum step lies 0.26 ± 0.05 V from that of the stack with no layer, for an unknown cause. So the zero of these shifts is unsure by about that much, and those from the blank were mostly more negative than the measured ones.", "threshold_shift_of_all_cells_V": {"mean": -0.526, "standard_error": 0.096, "cells": 126, "mean_from_the_stack_with_no_layer": -0.262}, "r2SCAN": {"vacuum_step_hafnia_less_silica_eV": -1.038, "slab_gap_eV": 3.965, "highest_filled_state_shares": {"O": 0.94, "Si": 0.0, "Hf": 0.0, "P": 0.05, "Sr": 0.0}, "lowest_empty_state_shares": {"O": 0.39, "Si": 0.0, "Hf": 0.61, "P": 0.0, "Sr": 0.0}, "threshold_shift_V": 0.242, "largest_force_left_eV_per_angstrom": 0.086, "dopants": {"P": {"effective_coordination_number": 3.85, "oxygen_bond_angstrom": 1.536, "share_of_its_oxygens_on_Si": 0.0, "share_of_its_oxygens_on_Hf": 0.52}, "Sr": {"effective_coordination_number": 3.79, "oxygen_bond_angstrom": 2.443, "share_of_its_oxygens_on_Si": 0.0, "share_of_its_oxygens_on_Hf": 0.25}}, "Si_O_Si_bridges": 48, "oxygens_on_one_Si": 0, "O_O_bonds": 0}, "structure_from_the_learned_potentials": {"cell_angstrom": [10.5, 10.5, 30.0], "elements": "O Si O O Si O O O Si O O O Si Si O O Si O O Si Si Si O O O O O O O Si Si O O Si O Si Si O Si O O O O O O O Si O O Si O Si O Si O Si O O O Si O O O Si O O Si Si O O O O O O Hf O O Hf O Hf O Hf O O Hf O O O O O O Hf O O Hf Hf O O Hf O Hf O O O O O O Hf Hf Hf O Hf O Hf Hf O Hf O O O O Hf O O O Hf Hf O O Hf O O O Hf O O Hf O O O Hf O O O O P P O Sr O O P O O P O O O Sr O O O P O O O O O P", "tags": "1110100111100111100000000110110111001101000010001111101001101001000010112221222212112121221121211111221121111122211211221122122112221211122212211111111111111111111111111", "positions_angstrom": [[0.402, 8.392, 12.387], [9.72, 9.454, 12.014], [5.98, 6.194, 9.096], [5.727, 4.44, 7.323], [4.133, 8.176, 11.696], [9.86, 3.636, 5.924], [4.069, 10.345, 7.662], [7.536, 7.885, 10.454], [0.713, 1.546, 11.875], [6.881, 3.926, 9.728], [5.631, 8.005, 12.357], [3.89, 1.062, 5.32], [5.192, 7.603, 6.108], [6.147, 1.193, 10.88], [0.962, 4.656, 9.966], [3.241, 5.714, 9.099], [1.64, 5.956, 9.23], [2.062, 2.992, 5.672], [9.553, 6.292, 6.082], [6.739, 4.906, 8.481], [4.602, 10.347, 6.117], [10.162, 10.208, 6.55], [0.714, 2.523, 7.86], [4.682, 3.587, 5.236], [3.867, 2.398, 7.578], [8.288, 8.989, 12.701], [2.23, 1.248, 12.306], [0.279, 1.008, 5.752], [8.946, 2.364, 9.166], [8.5, 8.65, 9.381], [3.622, 2.554, 5.959], [1.347, 7.203, 10.245], [4.82, 1.564, 11.727], [6.967, 8.726, 11.737], [6.201, 0.14, 6.285], [4.479, 6.776, 8.951], [1.334, 7.187, 11.868], [0.579, 1.431, 10.275], [4.22, 1.172, 8.604], [3.184, 0.946, 9.833], [7.399, 4.626, 5.348], [4.439, 8.884, 5.41], [8.222, 4.952, 7.795], [5.248, 6.187, 5.313], [5.693, 1.341, 9.299], [1.017, 6.368, 7.789], [5.783, 4.693, 5.731], [9.318, 7.638, 8.417], [0.703, 5.722, 12.325], [0.194, 4.448, 11.4], [3.63, 9.686, 11.831], [3.471, 0.737, 11.432], [10.192, 0.439, 12.497], [8.778, 4.847, 6.248], [6.503, 10.153, 11.167], [7.301, 9.563, 6.787], [8.658, 9.953, 6.008], [0.541, 3.118, 12.265], [2.918, 7.25, 12.354], [10.303, 7.266, 7.173], [7.453, 2.062, 11.289], [10.142, 0.188, 8.104], [4.367, 7.405, 7.478], [8.155, 3.163, 10.333], [7.586, 9.566, 8.39], [0.325, 8.695, 6.519], [10.347, 1.604, 8.871], [0.586, 2.57, 6.244], [9.108, 4.257, 11.08], [6.732, 8.081, 6.385], [9.487, 9.48, 10.395], [4.279, 7.863, 10.119], [8.77, 9.47, 22.75], [5.271, 6.748, 22.949], [1.772, 8.222, 24.335], [8.566, 5.398, 19.083], [3.513, 1.826, 24.759], [0.018, 0.385, 23.229], [5.264, 4.218, 22.752], [0.018, 5.634, 23.236], [10.468, 5.097, 21.032], [5.273, 8.221, 24.34], [5.2, 0.7, 19.304], [3.692, 3.024, 20.699], [7.019, 0.384, 23.236], [1.789, 0.03, 19.118], [7.017, 1.823, 24.764], [6.786, 3.016, 20.609], [0.021, 9.517, 24.702], [1.769, 6.747, 22.947], [5.763, 1.731, 14.284], [8.601, 4.176, 20.661], [1.768, 1.498, 22.943], [8.823, 7.892, 18.985], [8.765, 2.97, 24.34], [1.795, 9.185, 20.633], [7.088, 0.178, 21.02], [3.517, 5.429, 21.224], [7.15, 1.494, 19.377], [4.905, 4.216, 14.126], [1.765, 2.97, 24.336], [7.024, 9.517, 24.712], [4.679, 2.892, 16.205], [6.953, 3.614, 15.492], [3.52, 7.078, 24.759], [10.238, 6.724, 16.887], [3.512, 0.069, 21.152], [5.209, 4.408, 20.572], [0.027, 1.188, 19.251], [3.437, 6.824, 18.508], [0.017, 1.823, 24.76], [3.519, 5.634, 23.234], [8.77, 6.748, 22.948], [3.265, 1.454, 19.579], [1.884, 4.287, 20.66], [8.768, 1.501, 22.947], [10.412, 6.434, 18.881], [0.234, 7.966, 20.494], [3.523, 9.52, 24.71], [0.022, 7.075, 24.763], [1.894, 5.816, 19.339], [8.836, 9.176, 20.551], [5.276, 9.468, 22.754], [5.269, 1.497, 22.95], [6.998, 5.483, 21.099], [8.772, 8.221, 24.337], [7.018, 5.633, 23.237], [8.751, 0.05, 18.985], [5.149, 6.084, 19.335], [3.518, 0.384, 23.233], [7.008, 4.266, 24.714], [1.775, 9.469, 22.749], [10.491, 0.026, 21.064], [5.265, 2.972, 24.338], [6.994, 8.175, 20.836], [9.055, 2.441, 19.837], [5.335, 9.469, 20.518], [8.759, 4.22, 22.756], [7.022, 7.074, 24.764], [1.765, 4.219, 22.753], [7.09, 6.827, 19.268], [0.01, 4.266, 24.71], [3.514, 4.269, 24.71], [4.34, 7.857, 16.985], [9.1, 3.751, 16.526], [0.136, 3.487, 16.988], [5.831, 8.228, 17.118], [1.359, 2.41, 20.12], [2.662, 5.098, 14.663], [6.713, 6.962, 17.208], [8.614, 1.647, 15.189], [8.044, 2.659, 16.109], [7.476, 1.997, 17.39], [1.819, 7.122, 15.482], [5.554, 3.069, 14.827], [5.973, 8.712, 18.65], [3.083, 2.69, 17.962], [6.328, 9.264, 16.176], [8.612, 9.978, 16.23], [3.544, 8.267, 20.021], [0.284, 4.325, 18.248], [3.695, 5.028, 17.196], [0.873, 7.738, 16.476], [1.588, 7.83, 17.918], [1.044, 3.799, 15.856], [5.319, 3.589, 18.546], [0.133, 1.981, 17.39], [0.279, 9.066, 16.095], [4.208, 3.617, 17.492]]}, "structure_after_r2SCAN": {"cell_angstrom": [10.5, 10.5, 30.0], "elements": "O Si O O Si O O O Si O O O Si Si O O Si O O Si Si Si O O O O O O O Si Si O O Si O Si Si O Si O O O O O O O Si O O Si O Si O Si O Si O O O Si O O O Si O O Si Si O O O O O O Hf O O Hf O Hf O Hf O O Hf O O O O O O Hf O O Hf Hf O O Hf O Hf O O O O O O Hf Hf Hf O Hf O Hf Hf O Hf O O O O Hf O O O Hf Hf O O Hf O O O Hf O O Hf O O O Hf O O O O P P O Sr O O P O O P O O O Sr O O O P O O O O O P", "tags": "1110100111100111100000000110110111001101000010001111101001101001000010112221222212112121221121211111221121111122211211221122122112221211122212211111111111111111111111111", "positions_angstrom": [[0.393, 8.4, 12.379], [9.715, 9.462, 12.003], [5.982, 6.196, 9.087], [5.727, 4.44, 7.323], [4.127, 8.182, 11.69], [9.86, 3.636, 5.924], [4.069, 10.345, 7.662], [7.541, 7.877, 10.453], [0.712, 1.552, 11.868], [6.876, 3.921, 9.719], [5.625, 8.02, 12.352], [3.89, 1.062, 5.32], [5.192, 7.603, 6.108], [6.147, 1.187, 10.865], [0.959, 4.662, 9.962], [3.24, 5.718, 9.099], [1.64, 5.961, 9.232], [2.062, 2.992, 5.672], [9.553, 6.292, 6.082], [6.739, 4.906, 8.481], [4.602, 10.347, 6.117], [10.162, 10.208, 6.55], [0.714, 2.523, 7.86], [4.682, 3.587, 5.236], [3.867, 2.398, 7.578], [8.281, 9.008, 12.69], [2.23, 1.26, 12.298], [0.279, 1.008, 5.752], [8.948, 2.364, 9.164], [8.499, 8.648, 9.38], [3.622, 2.554, 5.959], [1.34, 7.211, 10.239], [4.821, 1.556, 11.71], [6.962, 8.727, 11.725], [6.201, 0.14, 6.285], [4.479, 6.776, 8.951], [1.325, 7.196, 11.86], [0.582, 1.422, 10.27], [4.22, 1.172, 8.604], [3.18, 0.954, 9.825], [7.399, 4.626, 5.348], [4.439, 8.884, 5.41], [8.222, 4.952, 7.795], [5.248, 6.187, 5.313], [5.695, 1.338, 9.285], [1.017, 6.368, 7.789], [5.783, 4.693, 5.731], [9.318, 7.638, 8.417], [0.682, 5.736, 12.312], [0.18, 4.457, 11.389], [3.609, 9.686, 11.805], [3.465, 0.74, 11.421], [10.191, 0.444, 12.491], [8.778, 4.847, 6.248], [6.504, 10.145, 11.13], [7.301, 9.563, 6.787], [8.658, 9.953, 6.008], [0.531, 3.125, 12.245], [2.908, 7.255, 12.342], [10.303, 7.266, 7.173], [7.45, 2.055, 11.276], [10.142, 0.188, 8.104], [4.367, 7.405, 7.478], [8.149, 3.163, 10.329], [7.586, 9.566, 8.39], [0.325, 8.695, 6.519], [10.347, 1.604, 8.871], [0.586, 2.57, 6.244], [9.098, 4.269, 11.063], [6.732, 8.081, 6.385], [9.484, 9.482, 10.388], [4.286, 7.866, 10.115], [8.751, 9.424, 22.678], [5.252, 6.702, 22.877], [1.752, 8.176, 24.263], [8.548, 5.366, 19.022], [3.494, 1.78, 24.687], [-0.002, 0.339, 23.157], [5.245, 4.172, 22.68], [-0.002, 5.588, 23.164], [10.446, 5.056, 20.962], [5.254, 8.175, 24.268], [5.184, 0.667, 19.231], [3.66, 2.99, 20.625], [7.0, 0.338, 23.164], [1.777, 0.016, 19.038], [6.998, 1.777, 24.692], [6.764, 2.993, 20.49], [0.002, 9.471, 24.63], [1.75, 6.701, 22.875], [5.724, 1.822, 14.178], [8.58, 4.14, 20.589], [1.748, 1.452, 22.871], [8.798, 7.855, 18.947], [8.746, 2.924, 24.268], [1.771, 9.172, 20.562], [7.079, 0.149, 20.942], [3.499, 5.393, 21.15], [7.143, 1.456, 19.297], [4.846, 4.299, 14.068], [1.746, 2.924, 24.264], [7.005, 9.471, 24.64], [4.568, 2.903, 16.091], [6.858, 3.674, 15.474], [3.501, 7.032, 24.687], [10.207, 6.755, 16.824], [3.484, 0.052, 21.076], [5.181, 4.37, 20.492], [0.013, 1.16, 19.163], [3.412, 6.805, 18.456], [-0.002, 1.777, 24.688], [3.5, 5.588, 23.162], [8.751, 6.702, 22.876], [3.255, 1.426, 19.495], [1.858, 4.254, 20.595], [8.748, 1.455, 22.875], [10.391, 6.41, 18.804], [0.228, 7.947, 20.413], [3.504, 9.474, 24.638], [0.003, 7.029, 24.691], [1.872, 5.805, 19.294], [8.807, 9.155, 20.482], [5.257, 9.422, 22.682], [5.25, 1.451, 22.878], [6.974, 5.444, 21.027], [8.753, 8.175, 24.265], [6.999, 5.587, 23.165], [8.732, 0.017, 18.894], [5.123, 6.035, 19.256], [3.499, 0.338, 23.161], [6.989, 4.22, 24.642], [1.756, 9.423, 22.677], [10.471, 0.002, 20.983], [5.246, 2.926, 24.266], [6.956, 8.147, 20.766], [9.036, 2.406, 19.765], [5.308, 9.436, 20.444], [8.74, 4.174, 22.684], [7.003, 7.028, 24.692], [1.746, 4.173, 22.681], [7.067, 6.79, 19.205], [-0.009, 4.22, 24.638], [3.495, 4.223, 24.638], [4.336, 7.789, 16.903], [9.022, 3.773, 16.493], [0.069, 3.485, 16.898], [5.814, 8.192, 17.051], [1.334, 2.382, 20.039], [2.596, 5.143, 14.645], [6.716, 6.944, 17.144], [8.533, 1.735, 15.069], [7.963, 2.7, 16.036], [7.415, 1.979, 17.295], [1.718, 7.203, 15.346], [5.484, 3.138, 14.752], [5.934, 8.682, 18.581], [2.999, 2.642, 17.865], [6.298, 9.238, 16.116], [8.557, 10.049, 16.09], [3.525, 8.252, 19.959], [0.268, 4.332, 18.146], [3.591, 5.002, 17.131], [0.828, 7.781, 16.413], [1.6, 7.808, 17.824], [0.942, 3.789, 15.736], [5.226, 3.553, 18.45], [0.066, 1.983, 17.306], [0.225, 9.127, 16.123], [4.112, 3.588, 17.404]]}, "run_times": ["melt and quench of 2 cells with the learned potential PET-MAD, 64 runs (169 atoms): 3,320 to 8,867 s each on 4 vCPUs (AMD EPYC).", "r²SCAN relaxation, 127 runs (169 atoms): 142 to 1,340 s each on 16 vCPUs (AMD EPYC, Intel Xeon).", "HSE06 single point, 4 runs (169 atoms): 420 to 1,516 s each on 16 vCPUs (AMD EPYC, Intel Xeon)."]}